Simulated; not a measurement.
{"formula": "AgCoCl3", "space_group": "C2/c", "property": "magnetic ground state among collinear orders", "method": {"name": "r²SCAN+U+rVV10 (U = 2.3 eV on Co)", "program": "dft", "known_error": "On oxides and halides with a U in our tests, it told rightly whether a magnet has a net moment or is an antiferromagnet in 158 of 184, missed measured ordered moments by 0.3 μB on average, and gave an order to 10 of 11 that really have none. Its competing phases and elements may have used any of our builds. Put on one zero, their energies agreed within 0.13 meV per atom in nine of ten, but about one magnetic run in fifty ended in another state."}, "notes": ["The moments are spins alone, and a site's is that within a sphere whose radius is about 0.4 of its atom's shortest bond.", "A label such as Cl1 counts that element's sites, in the structure's order.", "In our tests on five chlorides and bromides, the gap in r²SCAN with a U was up to 1.5 eV too narrow."], "caution": "Some of these results are doubtful; see the notes after them.", "values": {"magnetic_order": "antiferromagnetic", "kind_of_order_is_decided_in_this_method": true, "net_moment_μB_per_formula_unit": 0.0, "site_moments_μB": {"Co": [2.56, -2.56], "Cl1": [0.04, -0.04], "Cl2": [0.05, -0.05]}, "list_of_orders": [{"order": "the ground state's order (spins opposed in all of the Co–Co pairs at 3.84 Å, none at 4.76 Å and all at 4.85 Å)", "energy_meV_per_magnetic_atom": -9.5}, {"order": "spins opposed in all of the Co–Co pairs at 3.84 Å, all at 4.76 Å and none at 4.85 Å", "energy_meV_per_magnetic_atom": -9.3}, {"order": "spins opposed in all of the Co–Co pairs at 3.84 Å, all at 4.76 Å and all at 4.85 Å", "energy_meV_per_magnetic_atom": -9.2}, {"order": "spins opposed in all of the Co–Co pairs at 3.84 Å, none at 4.76 Å and none at 4.85 Å", "energy_meV_per_magnetic_atom": -8.6}, {"order": "parallel spins", "energy_meV_per_magnetic_atom": 0}]}, "structure": {"cell": {"a": 12.585, "b": 11.518, "c": 6.607, "beta": 102.41}, "sites": [["Ag", "4e", 0, 0.0989, 0.25], ["Ag", "4e", 0, 0.7313, 0.25], ["Co", "8f", 0.1957, 0.4148, 0.2847], ["Cl", "8f", 0.1209, 0.0833, 0.6384], ["Cl", "8f", 0.1305, 0.2519, 0.1153], ["Cl", "8f", 0.131, 0.4249, 0.5875]], "relaxed_in": "r²SCAN+U+rVV10 (U = 2.3 eV on Co)", "starting_structure": "a calculated one from the Alexandria database"}, "ground_state": {"method": "r²SCAN+U+rVV10", "program": "dft", "energy_above_hull_meV_per_atom": 54}, "notes_on_the_results": {"notes": ["By their coarse meshes of k-points, the list's energies can be several meV off.", "Spins are opposed in all of the Co–Co pairs at 3.84 Å and in none at 4.76 Å. The spins form (110) layers 1.4 to 3.7 Å apart, two up and two down.", "This is the lowest state found from 11 collinear starts. The list's distances and energies, per Co, are from rougher runs with fewer k-points, on the structure relaxed from parallel spins. With the full k-points, and relaxed only where that promised a gain, this state lies 9.5 meV per Co below parallel spins. Relaxing this order promised next to no gain, so its structure is the one to which the parallel start relaxed. The list leaves out further states, from −5.3 up.", "The electrons with a U may settle in several states, and this is the lowest that a search found in this cell."]}}